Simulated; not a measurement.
{"subject": "A step of wet etching: the Zr–O bond of Zr(OH)₃–OZr(OH)₃, attacked in water by H₂PO₄⁻, with 3 further water molecules", "context": "The cluster is a free molecule that stands for one site of ZrO₂, with no lattice to hold it. A metal starts with at most four neighbours here, fewer than it has in many solids, and so may react far more easily than its film. Its levels include its uptake of water, which is taken to be fast, so they aren't like for like with a nonmetal's. It can take up only the case's own few waters, which it shares with any second metal, so it may still have too few. The etchant is met in hot phosphoric acid. Clusters and etchants are crossed systematically, so this needn't be a workable etch, and one step's rate isn't a film's etch rate.", "cluster_smiles": "[OH][Zr]([OH])([OH])[O:2][Zr:1]([OH])([OH])[OH]", "etchant_smiles": "[O-:3]P(O)(O)=O", "numbered_atoms": "1 is the centre, 2 leaves it, and 3 or an atom like it attacks. Protons on N, O, S and halogens are free to move, so the names are of the starting forms.", "total_charge": -1, "method": {"search": "A learned potential (OrbMol-v2), with a correction for the solvent that we fitted to DFT, searched at random for the complexes, intermediates and saddles, with protons passing directly or by way of the other molecules. It kept only paths on which the named etchant breaks the named bond, though a water may bind the centre too, and which leave the cluster's other bonds whole. So an attack by another of the molecules, on another bond or on a capping group may be faster. It also left out structures with a further bridge to a metal, which can be much lower. Most of that search ran on a quicker network that we taught to copy the potential, which then refined the lowest. A second search tried more of the waters on each metal, and other ways of sharing them and their protons, at the minima and saddles of the likelier paths, and a third did so again at those that then seemed to decide the barrier. DFT converged those that seemed clearly lower, and ωB97M-V chose among them. B3LYP-D4 binds each of a metal's ligands about 10 kJ/mol more weakly than ωB97M-V. That, and its liking for H₃O⁺, were then allowed for in choosing those forms, the paths and the side wells. All structures are closed shells, so no path by way of radicals, or of the solid's own electrons and holes, was searched.", "structures_and_vibrations": "B3LYP-D4 in PySCF, in a C-PCM continuum of water with SMD's radii (but at least 2 Å for metals), then converged the lowest candidates, followed each saddle downhill to both its ends by relaxations in short steps, and gave the vibrations, by differences of its forces. Its basis is def2-SVP on H to F, and def2-TZVP on heavier atoms without the main groups' f functions, with diffuse functions on N, chalcogens and halogens. Every structure, vibration and energy here is from DFT or beyond. ", "energies": "Final energies are single points by PySCF, in the def2-TZVPD basis with density fitting, in SMD's continuum of water at 25 °C, with SMD18's radii for Br and I and at least 2 Å for each metal. Elements past Kr have def2's scalar-relativistic core potentials, and there is no other relativity, no spin–orbit coupling and no counterpoise correction. The second continuum is C-PCM, with 1.2 times the van der Waals radii (1.32 Å for H, and at least 2.4 Å for metals) and no surface tensions. The values in a vacuum are on the same structures. There most ions with two or more negative charges don't bind their last electrons, which only the basis holds in. CCSD(T) is a composite estimate of its basis limit in a vacuum, with ωB97M-V's solvation energy added: Hartree–Fock in quadruple zeta, MP2's correlation extrapolated from triple and quadruple zeta (both by PySCF), and Psi4's DLPNO-CCSD(T) less its local MP2 in triple zeta, with its normal cut-offs, but for a tight one on pairs and looser ones on triples. The bases are jun-cc-pV(n+d)Z for H, B to F and Al to Cl, cc-pwCVnZ for the d block, and aug-cc-pwCVnZ less its highest diffuse shell for the heavier p block, with core potentials from Cu on. The d block's outer cores and the heavier p block's d shells are correlated, and other cores are frozen. On 14 small reactions of ours, the local approximation was 0.014 eV (0.6% of their mean size) from canonical CCSD(T) on average, and at most 0.04 eV (3%), and bound every complex a little too weakly.", "charges_and_bond_orders": "Charges, Wiberg's bond orders (both in intrinsic atomic orbitals) and frontier levels are ωB97M-V's in SMD. Atoms are numbered by their lines in that point's own structure, and angles are in degrees.", "free_energies": "A free energy adds to each method's energy the zero-point and thermal terms of a rigid rotor and harmonic oscillator, with Grimme's free-rotor entropy for soft modes, at 1 mol/L. Each state is the lowest arrangement that was found for it, with no symmetry number or entropy of conformers, so values are for one bond. Changes of conformer and of hydrogen bonds, the moves of protons away from an intermediate's centre or within the reactants' and products' complexes, and a metal's uptake of water are all taken to be fast.", "barriers_and_rates": "The barrier is the largest rise in free energy along the path, from the separate reactants, their complex, or any intermediate that is reached before that rise's top. B3LYP-D4, with estimated thermal terms, judges which minima off the path are so reached. But where such a minimum seemed deep enough to raise the barrier, and its way in lay within about 30 kJ/mol of that top, ωB97M-V at 25 °C settles it for all methods. Every method's barrier is along the path that is lowest by ωB97M-V, which needn't be its own lowest. Rates are Eyring's, with no tunnelling or recrossing. The continuum is that of pure water at 25 °C at every temperature, which is a rough stand-in for a hot or concentrated bath, and its own entropy is counted in the energy. Bringing molecules together costs a gas's entropy here, so a barrier from the separate reactants probably grows too fast with temperature, by roughly 15 kJ/mol in 100 K, and these rates give no reliable activation energy."}, "known_errors": "These calculations missed their check against measurements, in every method. On 31 measured rates of molecules in water, ωB97M-V's barriers are 13 kJ/mol (17%) off on average, which is over a hundredfold in rate. It orders 49 of 53 clearly different pairs of molecules' rates rightly, but its differences are about as far off as the measured ones are large. Against 19 etch rates of Si, Ge and their compounds, each taken as one site's barrier, it's 27 kJ/mol (30%) off, and orders only 16 of 21 clear pairs rightly, so it doesn't predict selectivities. Its 22 activation energies are 30 kJ/mol (51%) too low on average. No molecule tested an oxidation, fluoride's attack on Si, or any bond of Si or Ge but Si–O, and nothing tested HfO₂, ZrO₂, a low-k film or any III–V compound but AlN. For metals, ωB97M-V's barriers are 15 kJ/mol (29%) too low on average for eight exchanges on dissolved Al and Ga. Against nine etch rates of metals' oxides they are 44 (54%) too low, and order only 8 of 14 clear pairs rightly. In our own tests, three new searches in place of the one, with an earlier and less thorough way of following them up, moved 102 barriers by 4 kJ/mol (6%) on average, 13 of them by over 10, and by at most 26. Converging and vibrating the structures again in a triple-zeta basis on every atom moved 21 smaller cases' barriers by 1.2 kJ/mol (1.4%) on average, and by at most 4. The forces leave out the grid's response. Adding it, on a finer grid, moved 34 structures' free energies by 0.3 kJ/mol on average (0.4% of a typical barrier), and by at most 3.", "separate_reactants": {"about": "The zero of every level is the cluster alone at 1 mol/L, and the etchant together with its waters at 1 mol/L, each in the continuum. Its metal has taken up no more water there, so the other levels include any that it then binds.", "cluster": {"centre": "Zr6", "centre's_charge": 1.84, "centre's_neighbours": [{"atoms": "Zr6–O5", "group": "O(Zr), which leaves", "length_ang": 1.965, "bond_order": 0.93, "charge": -0.84, "hydrogen_bonds_accepted": 0}, {"atoms": "Zr6–O7", "group": "OH", "length_ang": 2.01, "bond_order": 0.8, "charge": -0.86, "hydrogen_bonds_accepted": 1, "angle_from_the_leaving_atom": 103}, {"atoms": "Zr6–O8", "group": "OH", "length_ang": 1.994, "bond_order": 0.86, "charge": -0.87, "hydrogen_bonds_accepted": 0, "angle_from_the_leaving_atom": 111}, {"atoms": "Zr6–O9", "group": "OH", "length_ang": 1.986, "bond_order": 0.89, "charge": -0.86, "hydrogen_bonds_accepted": 0, "angle_from_the_leaving_atom": 114}], "highest_filled_eV": -10.892, "lowest_empty_eV": 0.507}, "etchant_with_its_waters": {"molecules": "H₂PO₄⁻ + 3 H₂O", "highest_filled_eV": -10.132}}, "mechanism": "binding first: the metal takes a new group, beside its waters or in place of one, and the bond breaks afterwards", "lowest_path_found": [{"point": "the reactants' complex", "molecules": "Zr₂H₁₂O₁₀ + H₂PO₄⁻", "free_energy_at_25_C_kJ_per_mol": {"ωB97M-V": -75.7, "PBE0-D3(BJ)": -57.6, "r²SCAN-D4": -73.3, "LC-ωPBE-D3(BJ)": -76.2, "ωB97M-V in C-PCM": -119.9}, "energy_without_thermal_terms_by_ωB97M-V_kJ_per_mol": -149.8, "centre": "Zr6", "centre's_charge": 1.76, "centre's_neighbours": [{"atoms": "Zr6–O5", "group": "OH(Zr), which leaves", "length_ang": 2.179, "bond_order": 0.44, "charge": -0.83, "hydrogen_bonds_accepted": 0}, {"atoms": "Zr6–O7", "group": "OH", "length_ang": 1.975, "bond_order": 0.95, "charge": -0.82, "hydrogen_bonds_accepted": 0, "angle_from_the_leaving_atom": 179}, {"atoms": "Zr6–O8", "group": "OH", "length_ang": 2.064, "bond_order": 0.67, "charge": -0.87, "angle_from_the_leaving_atom": 83}, {"atoms": "Zr6–O9", "group": "OH", "length_ang": 2.061, "bond_order": 0.67, "charge": -0.86, "angle_from_the_leaving_atom": 83}, {"atoms": "Zr6–O17", "group": "OH", "length_ang": 2.013, "bond_order": 0.83, "charge": -0.9, "hydrogen_bonds_accepted": 0, "angle_from_the_leaving_atom": 86}]}, {"point": "saddle 1", "what": "Between the two ends of its descents, Zr6–O10 forms and H19 moves from O14 to O7.", "unstable_mode_per_cm": "48i", "that_mode_mostly_changes": ["Zr6–O10"], "free_energy_at_25_C_kJ_per_mol": {"ωB97M-V": -68.0, "PBE0-D3(BJ)": -51.7, "r²SCAN-D4": -68.7, "LC-ωPBE-D3(BJ)": -71.5, "ωB97M-V in C-PCM": -107.6}, "energy_without_thermal_terms_by_ωB97M-V_kJ_per_mol": -137.9, "centre": "Zr6", "centre's_charge": 1.8, "centre's_neighbours": [{"atoms": "Zr6–O5", "group": "OH(Zr), which leaves", "length_ang": 2.155, "bond_order": 0.49, "charge": -0.82, "hydrogen_bonds_accepted": 0}, {"atoms": "Zr6–O7", "group": "OH", "length_ang": 2.112, "bond_order": 0.58, "charge": -0.87, "angle_from_the_leaving_atom": 78}, {"atoms": "Zr6–O8", "group": "OH", "length_ang": 2.097, "bond_order": 0.62, "charge": -0.85, "angle_from_the_leaving_atom": 84}, {"atoms": "Zr6–O9", "group": "OH", "length_ang": 1.993, "bond_order": 0.87, "charge": -0.89, "hydrogen_bonds_accepted": 0, "angle_from_the_leaving_atom": 130}, {"atoms": "Zr6–O10", "group": "O(P)", "length_ang": 3.272, "bond_order": 0.04, "charge": -1.04, "hydrogen_bonds_accepted": 2, "angle_from_the_leaving_atom": 75}, {"atoms": "Zr6–O17", "group": "OH", "length_ang": 1.998, "bond_order": 0.88, "charge": -0.85, "hydrogen_bonds_accepted": 0, "angle_from_the_leaving_atom": 122}], "other_changing_bonds": [{"atoms": "O7–H19", "length_ang": 1.522, "bond_order": 0.19}, {"atoms": "O14–H19", "length_ang": 1.03, "bond_order": 0.64}]}, {"point": "intermediate 1", "what": "an intermediate with the bond whole, and a new group other than water on the metal", "molecules": "Zr₂H₁₄PO₁₄⁻", "free_energy_at_25_C_kJ_per_mol": {"ωB97M-V": -114.8, "PBE0-D3(BJ)": -87.9, "r²SCAN-D4": -110.4, "LC-ωPBE-D3(BJ)": -114.8, "ωB97M-V in C-PCM": -160.6}, "energy_without_thermal_terms_by_ωB97M-V_kJ_per_mol": -201.4, "centre": "Zr6", "centre's_charge": 1.74, "centre's_neighbours": [{"atoms": "Zr6–O5", "group": "OH(Zr), which leaves", "length_ang": 2.184, "bond_order": 0.46, "charge": -0.84, "hydrogen_bonds_accepted": 0}, {"atoms": "Zr6–O7", "group": "OH₂", "length_ang": 2.337, "bond_order": 0.29, "charge": -0.74, "hydrogen_bonds_accepted": 0, "angle_from_the_leaving_atom": 84}, {"atoms": "Zr6–O8", "group": "OH", "length_ang": 1.998, "bond_order": 0.9, "charge": -0.84, "hydrogen_bonds_accepted": 0, "angle_from_the_leaving_atom": 163}, {"atoms": "Zr6–O9", "group": "OH", "length_ang": 1.994, "bond_order": 0.89, "charge": -0.85, "hydrogen_bonds_accepted": 0, "angle_from_the_leaving_atom": 96}, {"atoms": "Zr6–O10", "group": "O(P)", "length_ang": 2.061, "bond_order": 0.67, "charge": -0.95, "hydrogen_bonds_accepted": 0, "angle_from_the_leaving_atom": 84}, {"atoms": "Zr6–O16", "group": "OH₂", "length_ang": 2.252, "bond_order": 0.37, "charge": -0.73, "hydrogen_bonds_accepted": 0, "angle_from_the_leaving_atom": 77}]}, {"point": "saddle 2", "what": "Between the two ends of its descents, H27 moves from O14 to O5.", "unstable_mode_per_cm": "524i", "that_mode_mostly_changes": ["O14–H27", "O5–H27"], "free_energy_at_25_C_kJ_per_mol": {"ωB97M-V": -94.8, "PBE0-D3(BJ)": -73.8, "r²SCAN-D4": -96.2, "LC-ωPBE-D3(BJ)": -98.2, "ωB97M-V in C-PCM": -131.0}, "energy_without_thermal_terms_by_ωB97M-V_kJ_per_mol": -165.7, "note": "By ωB97M-V, with the thermal terms, it lies under a neighbouring minimum, and so is no barrier from that side.", "centre": "Zr6", "centre's_charge": 1.74, "centre's_neighbours": [{"atoms": "Zr6–O5", "group": "OH₂(Zr), which leaves", "length_ang": 2.389, "bond_order": 0.25, "charge": -0.74, "hydrogen_bonds_accepted": 0}, {"atoms": "Zr6–O7", "group": "OH", "length_ang": 1.993, "bond_order": 0.9, "charge": -0.84, "hydrogen_bonds_accepted": 0, "angle_from_the_leaving_atom": 176}, {"atoms": "Zr6–O8", "group": "OH₂", "length_ang": 2.288, "bond_order": 0.32, "charge": -0.74, "hydrogen_bonds_accepted": 0, "angle_from_the_leaving_atom": 87}, {"atoms": "Zr6–O9", "group": "OH", "length_ang": 2.005, "bond_order": 0.86, "charge": -0.86, "hydrogen_bonds_accepted": 0, "angle_from_the_leaving_atom": 84}, {"atoms": "Zr6–O10", "group": "O(P)", "length_ang": 2.099, "bond_order": 0.59, "charge": -0.97, "hydrogen_bonds_accepted": 0, "angle_from_the_leaving_atom": 78}, {"atoms": "Zr6–O16", "group": "OH", "length_ang": 2.078, "bond_order": 0.65, "charge": -0.86, "angle_from_the_leaving_atom": 82}], "other_changing_bonds": [{"atoms": "O5–H27", "length_ang": 1.162, "bond_order": 0.46}, {"atoms": "O14–H27", "length_ang": 1.263, "bond_order": 0.37}]}, {"point": "intermediate 2", "what": "an intermediate with the bond whole, and a new group other than water on the metal", "molecules": "Zr₂H₁₄PO₁₄⁻", "free_energy_at_25_C_kJ_per_mol": {"ωB97M-V": -86.5, "PBE0-D3(BJ)": -65.2, "r²SCAN-D4": -86.0, "LC-ωPBE-D3(BJ)": -88.4, "ωB97M-V in C-PCM": -118.5}, "energy_without_thermal_terms_by_ωB97M-V_kJ_per_mol": -165.6, "centre": "Zr6", "centre's_charge": 1.74, "centre's_neighbours": [{"atoms": "Zr6–O5", "group": "OH₂(Zr), which leaves", "length_ang": 2.448, "bond_order": 0.21, "charge": -0.7, "hydrogen_bonds_accepted": 0}, {"atoms": "Zr6–O7", "group": "OH", "length_ang": 1.988, "bond_order": 0.91, "charge": -0.83, "hydrogen_bonds_accepted": 0, "angle_from_the_leaving_atom": 178}, {"atoms": "Zr6–O8", "group": "OH₂", "length_ang": 2.282, "bond_order": 0.33, "charge": -0.74, "hydrogen_bonds_accepted": 0, "angle_from_the_leaving_atom": 87}, {"atoms": "Zr6–O9", "group": "OH", "length_ang": 2.006, "bond_order": 0.86, "charge": -0.86, "hydrogen_bonds_accepted": 0, "angle_from_the_leaving_atom": 83}, {"atoms": "Zr6–O10", "group": "O(P)", "length_ang": 2.078, "bond_order": 0.63, "charge": -0.96, "hydrogen_bonds_accepted": 0, "angle_from_the_leaving_atom": 78}, {"atoms": "Zr6–O16", "group": "OH", "length_ang": 2.08, "bond_order": 0.64, "charge": -0.86, "angle_from_the_leaving_atom": 79}]}, {"point": "saddle 3", "what": "Between the two ends of its descents, Zr6–O5 breaks.", "unstable_mode_per_cm": "62i", "that_mode_mostly_changes": ["O5–Zr6"], "free_energy_at_25_C_kJ_per_mol": {"ωB97M-V": -68.6, "PBE0-D3(BJ)": -50.2, "r²SCAN-D4": -68.4, "LC-ωPBE-D3(BJ)": -70.5, "ωB97M-V in C-PCM": -106.2}, "energy_without_thermal_terms_by_ωB97M-V_kJ_per_mol": -143.7, "centre": "Zr6", "centre's_charge": 1.79, "centre's_neighbours": [{"atoms": "Zr6–O5", "group": "OH₂(Zr), which leaves", "length_ang": 2.939, "bond_order": 0.07, "charge": -0.73, "hydrogen_bonds_accepted": 0}, {"atoms": "Zr6–O7", "group": "OH", "length_ang": 2.07, "bond_order": 0.68, "charge": -0.89, "angle_from_the_leaving_atom": 62}, {"atoms": "Zr6–O8", "group": "OH", "length_ang": 2.086, "bond_order": 0.64, "charge": -0.85, "angle_from_the_leaving_atom": 81}, {"atoms": "Zr6–O9", "group": "OH", "length_ang": 2.117, "bond_order": 0.56, "charge": -0.83, "hydrogen_bonds_accepted": 2, "angle_from_the_leaving_atom": 79}, {"atoms": "Zr6–O10", "group": "O(P)", "length_ang": 2.088, "bond_order": 0.62, "charge": -0.97, "hydrogen_bonds_accepted": 0, "angle_from_the_leaving_atom": 74}, {"atoms": "Zr6–O16", "group": "OH", "length_ang": 1.976, "bond_order": 0.94, "charge": -0.83, "hydrogen_bonds_accepted": 0, "angle_from_the_leaving_atom": 170}]}, {"point": "the products' complex", "molecules": "ZrH₅PO₈²⁻ + ZrH₉O₆⁺", "free_energy_at_25_C_kJ_per_mol": {"ωB97M-V": -101.6, "PBE0-D3(BJ)": -77.9, "r²SCAN-D4": -97.0, "LC-ωPBE-D3(BJ)": -101.9, "ωB97M-V in C-PCM": -134.4}, "energy_without_thermal_terms_by_ωB97M-V_kJ_per_mol": -174.3, "centre": "Zr6", "centre's_charge": 1.71, "centre's_neighbours": [{"atoms": "Zr6–O5", "group": "OH(Zr), which leaves", "length_ang": 6.775, "bond_order": 0, "charge": -0.86, "hydrogen_bonds_accepted": 0}, {"atoms": "Zr6–O7", "group": "OH", "length_ang": 2.015, "bond_order": 0.83, "charge": -0.87, "hydrogen_bonds_accepted": 0}, {"atoms": "Zr6–O8", "group": "OH", "length_ang": 2.05, "bond_order": 0.72, "charge": -0.84}, {"atoms": "Zr6–O9", "group": "OH", "length_ang": 2.006, "bond_order": 0.85, "charge": -0.86, "hydrogen_bonds_accepted": 0}, {"atoms": "Zr6–O10", "group": "O(P)", "length_ang": 2.186, "bond_order": 0.46, "charge": -0.98}, {"atoms": "Zr6–O12", "group": "O(P)", "length_ang": 2.189, "bond_order": 0.48, "charge": -1.03, "hydrogen_bonds_accepted": 0}, {"atoms": "Zr6–O17", "group": "OH₂", "length_ang": 2.386, "bond_order": 0.26, "charge": -0.71, "hydrogen_bonds_accepted": 0}]}], "barrier": {"at_25_C_kJ_per_mol": {"ωB97M-V": 46.2, "PBE0-D3(BJ)": 42.6, "r²SCAN-D4": 41.9, "LC-ωPBE-D3(BJ)": 44.3, "ωB97M-V in C-PCM": 54.4}, "range_over_the_methods_kJ_per_mol": 12.5, "that_range_as_percent_of_ωB97M-V's_barrier": 27, "its_parts_by_ωB97M-V_kJ_per_mol": {"energy_in_a_vacuum": 25.5, "the_continuum": 32.2, "zero_point_energy": -8.7, "thermal_enthalpy": 0.3, "minus_T_times_entropy": -3.1}, "the_same_rise_by_the_structures'_B3LYP-D4_kJ_per_mol": 42.8}, "rates": [{"celsius": 25, "barrier_by_ωB97M-V_kJ_per_mol": 46.2, "log10_of_the_rate_per_second_with_1_mol_per_L_of_etchant": {"ωB97M-V": 4.7, "PBE0-D3(BJ)": 5.3, "r²SCAN-D4": 5.5, "LC-ωPBE-D3(BJ)": 5.0, "ωB97M-V in C-PCM": 3.3}}, {"celsius": 80, "barrier_by_ωB97M-V_kJ_per_mol": 46.0, "log10_of_the_rate_per_second_with_1_mol_per_L_of_etchant": {"ωB97M-V": 6.1, "PBE0-D3(BJ)": 6.4, "r²SCAN-D4": 6.7, "LC-ωPBE-D3(BJ)": 6.4, "ωB97M-V in C-PCM": 4.9}}, {"celsius": 160, "barrier_by_ωB97M-V_kJ_per_mol": 45.8, "log10_of_the_rate_per_second_with_1_mol_per_L_of_etchant": {"ωB97M-V": 7.4, "PBE0-D3(BJ)": 7.4, "r²SCAN-D4": 7.7, "LC-ωPBE-D3(BJ)": 7.7, "ωB97M-V in C-PCM": 6.5}}], "another_path": {"mechanism": "binding first: the metal takes a new group, beside its waters or in place of one, and the bond breaks afterwards", "points": ["the reactants' complex", "saddle 1", "intermediate 1", {"point": "saddle 4", "what": "Between the two ends of its descents, Zr6–O12 forms.", "unstable_mode_per_cm": "79i", "that_mode_mostly_changes": ["Zr6–O12"], "free_energy_at_25_C_kJ_per_mol": {"ωB97M-V": -99.5, "PBE0-D3(BJ)": -79.1, "r²SCAN-D4": -95.8, "LC-ωPBE-D3(BJ)": -101.9, "ωB97M-V in C-PCM": -138.7}, "energy_without_thermal_terms_by_ωB97M-V_kJ_per_mol": -171.7, "centre": "Zr6", "centre's_charge": 1.78, "centre's_neighbours": [{"atoms": "Zr6–O5", "group": "OH(Zr), which leaves", "length_ang": 2.174, "bond_order": 0.46, "charge": -0.82, "hydrogen_bonds_accepted": 0}, {"atoms": "Zr6–O7", "group": "OH", "length_ang": 1.975, "bond_order": 0.93, "charge": -0.83, "hydrogen_bonds_accepted": 0, "angle_from_the_leaving_atom": 101}, {"atoms": "Zr6–O8", "group": "OH", "length_ang": 2.066, "bond_order": 0.67, "charge": -0.84, "angle_from_the_leaving_atom": 80}, {"atoms": "Zr6–O9", "group": "OH", "length_ang": 2.036, "bond_order": 0.76, "charge": -0.85, "angle_from_the_leaving_atom": 156}, {"atoms": "Zr6–O10", "group": "O(P)", "length_ang": 2.08, "bond_order": 0.62, "charge": -0.97, "hydrogen_bonds_accepted": 0, "angle_from_the_leaving_atom": 84}, {"atoms": "Zr6–O12", "group": "O(P)", "length_ang": 3.101, "bond_order": 0.06, "charge": -1.07, "angle_from_the_leaving_atom": 82}]}, {"point": "intermediate 3", "what": "an intermediate with the bond whole, and a new group other than water on the metal", "molecules": "Zr₂H₁₂PO₁₃⁻ + H₂O", "free_energy_at_25_C_kJ_per_mol": {"ωB97M-V": -129.6, "PBE0-D3(BJ)": -103.8, "r²SCAN-D4": -120.2, "LC-ωPBE-D3(BJ)": -130.3, "ωB97M-V in C-PCM": -178.7}, "energy_without_thermal_terms_by_ωB97M-V_kJ_per_mol": -200.9, "centre": "Zr6", "centre's_charge": 1.72, "centre's_neighbours": [{"atoms": "Zr6–O5", "group": "OH(Zr), which leaves", "length_ang": 2.211, "bond_order": 0.41, "charge": -0.83, "hydrogen_bonds_accepted": 0}, {"atoms": "Zr6–O7", "group": "OH", "length_ang": 1.994, "bond_order": 0.89, "charge": -0.85, "hydrogen_bonds_accepted": 0, "angle_from_the_leaving_atom": 91}, {"atoms": "Zr6–O8", "group": "OH", "length_ang": 2.071, "bond_order": 0.67, "charge": -0.84, "angle_from_the_leaving_atom": 80}, {"atoms": "Zr6–O9", "group": "OH", "length_ang": 2.049, "bond_order": 0.74, "charge": -0.86, "angle_from_the_leaving_atom": 171}, {"atoms": "Zr6–O10", "group": "O(P)", "length_ang": 2.233, "bond_order": 0.43, "charge": -1.03, "hydrogen_bonds_accepted": 0, "angle_from_the_leaving_atom": 84}, {"atoms": "Zr6–O12", "group": "O(P)", "length_ang": 2.224, "bond_order": 0.41, "charge": -0.99, "angle_from_the_leaving_atom": 86}]}, {"point": "saddle 5", "what": "Between the two ends of its descents, Zr6–O5 breaks.", "unstable_mode_per_cm": "183i", "that_mode_mostly_changes": ["O5–Zr6"], "free_energy_at_25_C_kJ_per_mol": {"ωB97M-V": -79.8, "PBE0-D3(BJ)": -62.7, "r²SCAN-D4": -79.1, "LC-ωPBE-D3(BJ)": -82.0, "ωB97M-V in C-PCM": -121.4}, "energy_without_thermal_terms_by_ωB97M-V_kJ_per_mol": -149.2, "centre": "Zr6", "centre's_charge": 1.79, "centre's_neighbours": [{"atoms": "Zr6–O5", "group": "OH(Zr), which leaves", "length_ang": 3.235, "bond_order": 0.06, "charge": -0.85}, {"atoms": "Zr6–O7", "group": "OH", "length_ang": 1.979, "bond_order": 0.92, "charge": -0.83, "hydrogen_bonds_accepted": 0, "angle_from_the_leaving_atom": 172}, {"atoms": "Zr6–O8", "group": "OH", "length_ang": 2.025, "bond_order": 0.77, "charge": -0.83, "angle_from_the_leaving_atom": 87}, {"atoms": "Zr6–O9", "group": "OH", "length_ang": 2.015, "bond_order": 0.78, "charge": -0.83, "angle_from_the_leaving_atom": 72}, {"atoms": "Zr6–O10", "group": "O(P)", "length_ang": 2.157, "bond_order": 0.52, "charge": -1.01, "hydrogen_bonds_accepted": 0, "angle_from_the_leaving_atom": 73}, {"atoms": "Zr6–O12", "group": "O(P)", "length_ang": 2.214, "bond_order": 0.43, "charge": -0.99, "angle_from_the_leaving_atom": 67}]}, "the products' complex"], "barrier_at_25_C_kJ_per_mol": {"ωB97M-V": 49.8, "PBE0-D3(BJ)": 41.0, "r²SCAN-D4": 41.1, "LC-ωPBE-D3(BJ)": 48.3, "ωB97M-V in C-PCM": 57.3}}, "other_minima": [{"point": "intermediate 4", "what": "an intermediate with the bond whole, and a new group other than water on the metal", "molecules": "Zr₂H₁₂PO₁₃⁻ + H₂O", "free_energy_at_25_C_kJ_per_mol": {"ωB97M-V": -109.1, "PBE0-D3(BJ)": -92.9, "r²SCAN-D4": -108.4, "LC-ωPBE-D3(BJ)": -108.9, "ωB97M-V in C-PCM": -155.1}, "energy_without_thermal_terms_by_ωB97M-V_kJ_per_mol": -182.8, "centre": "Zr6", "centre's_charge": 1.68, "centre's_neighbours": [{"atoms": "Zr6–O5", "group": "O(Zr), which leaves", "length_ang": 2.001, "bond_order": 0.86, "charge": -0.84, "hydrogen_bonds_accepted": 0}, {"atoms": "Zr6–O7", "group": "OH₂", "length_ang": 2.385, "bond_order": 0.27, "charge": -0.74, "hydrogen_bonds_accepted": 0, "angle_from_the_leaving_atom": 87}, {"atoms": "Zr6–O8", "group": "OH", "length_ang": 2.006, "bond_order": 0.86, "charge": -0.86, "hydrogen_bonds_accepted": 0, "angle_from_the_leaving_atom": 100}, {"atoms": "Zr6–O9", "group": "OH", "length_ang": 2.019, "bond_order": 0.82, "charge": -0.88, "hydrogen_bonds_accepted": 0, "angle_from_the_leaving_atom": 102}, {"atoms": "Zr6–O10", "group": "O(P)", "length_ang": 2.135, "bond_order": 0.53, "charge": -0.99, "hydrogen_bonds_accepted": 0, "angle_from_the_leaving_atom": 91}, {"atoms": "Zr6–O17", "group": "OH₂", "length_ang": 2.339, "bond_order": 0.29, "charge": -0.74, "hydrogen_bonds_accepted": 0, "angle_from_the_leaving_atom": 166}]}, {"point": "intermediate 5", "what": "an intermediate with the bond whole, and a new group other than water on the metal", "molecules": "Zr₂H₁₂PO₁₃⁻ + H₂O", "free_energy_at_25_C_kJ_per_mol": {"ωB97M-V": -123.8, "PBE0-D3(BJ)": -100.4, "r²SCAN-D4": -119.4, "LC-ωPBE-D3(BJ)": -121.2, "ωB97M-V in C-PCM": -178.7}, "energy_without_thermal_terms_by_ωB97M-V_kJ_per_mol": -203.2, "centre": "Zr6", "centre's_charge": 1.67, "centre's_neighbours": [{"atoms": "Zr6–O5", "group": "O(Zr), which leaves", "length_ang": 1.953, "bond_order": 0.98, "charge": -0.83, "hydrogen_bonds_accepted": 0}, {"atoms": "Zr6–O7", "group": "OH", "length_ang": 2.068, "bond_order": 0.68, "charge": -0.86, "hydrogen_bonds_accepted": 1, "angle_from_the_leaving_atom": 90}, {"atoms": "Zr6–O8", "group": "OH₂", "length_ang": 2.35, "bond_order": 0.28, "charge": -0.74, "hydrogen_bonds_accepted": 0, "angle_from_the_leaving_atom": 172}, {"atoms": "Zr6–O9", "group": "OH", "length_ang": 2.012, "bond_order": 0.84, "charge": -0.87, "hydrogen_bonds_accepted": 0, "angle_from_the_leaving_atom": 102}, {"atoms": "Zr6–O10", "group": "O(P)", "length_ang": 2.259, "bond_order": 0.37, "charge": -1.0, "hydrogen_bonds_accepted": 1, "angle_from_the_leaving_atom": 94}, {"atoms": "Zr6–O12", "group": "O(P)", "length_ang": 2.217, "bond_order": 0.44, "charge": -1.02, "hydrogen_bonds_accepted": 0, "angle_from_the_leaving_atom": 93}]}], "ways_into_side_wells": [{"from": "intermediate 3", "to": "intermediate 5", "point": "saddle 6", "what": "Between the two ends of its descents, H27 moves from O5 to O16 and H30 moves from O16 to O13.", "unstable_mode_per_cm": "818i", "that_mode_mostly_changes": ["O5–H27", "O16–H27"], "free_energy_at_25_C_kJ_per_mol": {"ωB97M-V": -88.1, "PBE0-D3(BJ)": -70.0, "r²SCAN-D4": -91.6, "LC-ωPBE-D3(BJ)": -91.2, "ωB97M-V in C-PCM": -121.4}, "energy_without_thermal_terms_by_ωB97M-V_kJ_per_mol": -150.0, "centre": "Zr6", "centre's_charge": 1.71, "centre's_neighbours": [{"atoms": "Zr6–O5", "group": "O(Zr), which leaves", "length_ang": 2.016, "bond_order": 0.78, "charge": -0.83, "hydrogen_bonds_accepted": 1}, {"atoms": "Zr6–O7", "group": "OH₂", "length_ang": 2.384, "bond_order": 0.26, "charge": -0.71, "hydrogen_bonds_accepted": 0, "angle_from_the_leaving_atom": 178}, {"atoms": "Zr6–O8", "group": "OH", "length_ang": 2.05, "bond_order": 0.71, "charge": -0.85, "hydrogen_bonds_accepted": 1, "angle_from_the_leaving_atom": 96}, {"atoms": "Zr6–O9", "group": "OH", "length_ang": 2.046, "bond_order": 0.72, "charge": -0.84, "hydrogen_bonds_accepted": 1, "angle_from_the_leaving_atom": 95}, {"atoms": "Zr6–O10", "group": "O(P)", "length_ang": 2.174, "bond_order": 0.51, "charge": -1.03, "hydrogen_bonds_accepted": 0, "angle_from_the_leaving_atom": 96}, {"atoms": "Zr6–O12", "group": "O(P)", "length_ang": 2.141, "bond_order": 0.56, "charge": -1.01, "hydrogen_bonds_accepted": 0, "angle_from_the_leaving_atom": 98}], "other_changing_bonds": [{"atoms": "O5–H27", "length_ang": 1.278, "bond_order": 0.35}, {"atoms": "O13–H30", "length_ang": 1.388, "bond_order": 0.28}, {"atoms": "O16–H27", "length_ang": 1.158, "bond_order": 0.47}, {"atoms": "O16–H30", "length_ang": 1.086, "bond_order": 0.56}]}, {"from": "intermediate 1", "to": "intermediate 4", "point": "saddle 7", "what": "Between the two ends of its descents, H27 moves from O5 to O14.", "unstable_mode_per_cm": "659i", "that_mode_mostly_changes": ["O5–H27", "O14–H27"], "free_energy_at_25_C_kJ_per_mol": {"ωB97M-V": -85.2, "PBE0-D3(BJ)": -61.4, "r²SCAN-D4": -88.2, "LC-ωPBE-D3(BJ)": -84.4, "ωB97M-V in C-PCM": -137.9}, "energy_without_thermal_terms_by_ωB97M-V_kJ_per_mol": -165.0, "centre": "Zr6", "centre's_charge": 1.72, "centre's_neighbours": [{"atoms": "Zr6–O5", "group": "O(Zr), which leaves", "length_ang": 2.081, "bond_order": 0.68, "charge": -0.9, "hydrogen_bonds_accepted": 1}, {"atoms": "Zr6–O7", "group": "OH", "length_ang": 2.011, "bond_order": 0.85, "charge": -0.86, "hydrogen_bonds_accepted": 0, "angle_from_the_leaving_atom": 161}, {"atoms": "Zr6–O8", "group": "OH", "length_ang": 1.996, "bond_order": 0.89, "charge": -0.85, "hydrogen_bonds_accepted": 0, "angle_from_the_leaving_atom": 98}, {"atoms": "Zr6–O9", "group": "OH₂", "length_ang": 2.255, "bond_order": 0.37, "charge": -0.73, "hydrogen_bonds_accepted": 0, "angle_from_the_leaving_atom": 82}, {"atoms": "Zr6–O10", "group": "O(P)", "length_ang": 2.139, "bond_order": 0.56, "charge": -0.98, "hydrogen_bonds_accepted": 0, "angle_from_the_leaving_atom": 84}, {"atoms": "Zr6–O16", "group": "OH₂", "length_ang": 2.448, "bond_order": 0.24, "charge": -0.76, "hydrogen_bonds_accepted": 0, "angle_from_the_leaving_atom": 82}], "other_changing_bonds": [{"atoms": "O5–H27", "length_ang": 1.332, "bond_order": 0.31}, {"atoms": "O14–H27", "length_ang": 1.133, "bond_order": 0.51}]}], "net_reaction": {"about": "That bond's reaction with the neutral reagent, between separate molecules in the continuum with no explicit water, each at 1 mol/L but for water, which is pure. Against eight measured equilibria, ωB97M-V's net reactions are 28 kJ/mol (109%) too favourable for the four in which HF replaces a borate's OH, and 6 (47%) off on average for the rest.", "smiles": "O=P(O)(O)O + [OH][Zr]([OH])([OH])[O][Zr]([OH])([OH])[OH] >> O=P(O)(O)[O][Zr]([OH])([OH])[OH] + [OH][Zr]([OH])([OH])[OH]", "free_energy_at_25_C_kJ_per_mol": {"ωB97M-V": -19.7, "PBE0-D3(BJ)": -18.8, "r²SCAN-D4": -15.9, "LC-ωPBE-D3(BJ)": -23.1, "CCSD(T)": -13.1, "ωB97M-V in C-PCM": -10.2}, "energy_without_thermal_terms_by_ωB97M-V_kJ_per_mol": -13.8}, "other_saddles_or_held_points": {"about": "These are the structures' own B3LYP-D4 energies, with no thermal terms, above the reactants' complex. None is on the paths above.", "list": [{"between": ["the products' complex", "an intermediate with the bond whole, and a new group other than water on the metal"], "is_a_saddle": true, "energy_kJ_per_mol": 9.6, "changing_bonds_ang": ["O–Zr 3.14"]}, {"between": ["the reactants' complex", "intermediate 4"], "is_a_saddle": true, "energy_kJ_per_mol": 11.1, "changing_bonds_ang": ["Zr–O 3.02"]}, {"between": ["intermediate 3", "an intermediate with the bond whole, and a new group other than water on the metal"], "is_a_saddle": true, "energy_kJ_per_mol": 22.2, "changing_bonds_ang": ["O–H 1.15", "O–H 1.29"]}, {"between": ["the products' complex", "intermediate 1"], "is_a_saddle": true, "energy_kJ_per_mol": 31.0, "changing_bonds_ang": ["O–Zr 3.47"]}]}, "starts_in_the_search": 9173, "series": ["M(OH)₃–OM(OH)₃, in which what changes is the element M", "Zr(OH)₃–OZr(OH)₃ with each etchant"], "structures_ang": {"the separate cluster": ["O -2.193 0.197 0.410", "Zr -0.830 1.626 0.613", "O -0.705 2.315 2.484", "O -1.152 3.175 -0.607", "O 0.803 0.642 0.095", "Zr 1.154 -1.198 -0.498", "O -0.678 -2.026 -0.481", "O 2.355 -2.143 0.782", "O 2.017 -1.304 -2.283", "H -1.859 -0.671 0.086", "H -0.730 1.782 3.292", "H -1.416 3.128 -1.537", "H -1.011 -2.685 -1.108", "H 2.250 -2.194 1.743", "H 1.997 -0.644 -2.992"], "the reactants' complex": ["O -0.205 3.593 -0.331", "Zr 0.228 1.660 -0.063", "O -0.643 1.345 -2.159", "O 2.105 1.547 -0.873", "O -0.065 -0.437 -0.037", "Zr -1.593 -1.929 -0.472", "O -3.011 -3.242 -0.881", "O -2.642 -0.932 1.000", "O -1.557 -1.063 -2.343", "O 2.145 -1.747 0.539", "P 3.233 -1.043 1.327", "O 4.343 -1.886 1.868", "O 2.568 -0.262 2.560", "O 3.873 0.102 0.408", "O 0.934 1.671 1.847", "O -1.962 1.538 0.601", "O -0.192 -3.284 0.029", "H -0.993 4.117 -0.521", "H -1.255 2.005 -2.518", "H -1.048 0.428 -2.323", "H -3.743 -3.831 -1.089", "H -3.578 -1.145 1.130", "H -2.229 -1.291 -3.002", "H 3.195 0.652 -0.106", "H 1.924 0.469 2.298", "H 1.042 2.461 2.396", "H 0.804 -0.887 0.183", "H -2.318 0.623 0.847", "H -2.318 2.186 1.227", "H 2.263 1.540 -1.828", "H 0.694 -2.958 0.286"], "saddle 1": ["O -0.696 -2.461 -0.965", "Zr 0.427 -2.014 0.704", "O -0.742 -2.984 1.996", "O 1.605 -0.683 -0.723", "O -0.573 -0.099 1.025", "Zr -0.174 2.018 0.992", "O -2.112 1.935 0.156", "O 1.630 1.455 1.902", "O 0.633 3.143 -0.441", "O 0.259 1.008 -2.090", "P -0.921 0.524 -2.924", "O -0.803 -1.054 -3.134", "O -1.073 1.144 -4.279", "O -2.255 0.705 -2.075", "O 1.722 -1.043 2.299", "O 1.917 -3.332 0.540", "O -0.720 3.214 2.497", "H -1.529 -2.945 -0.863", "H -2.170 1.203 -1.177", "H 0.615 2.617 -1.273", "H -1.603 -2.795 2.392", "H 1.084 -0.006 -1.280", "H -1.527 -0.226 0.894", "H 2.466 1.807 1.564", "H -2.569 2.781 0.034", "H -0.759 -1.598 -2.274", "H 2.632 -1.366 2.377", "H 1.766 -0.018 2.192", "H 2.227 -1.125 -1.319", "H 2.879 -3.301 0.618", "H -1.635 3.499 2.635"], "intermediate 1": ["O -0.003 0.092 3.801", "Zr 0.573 -0.305 1.903", "O 2.361 -1.098 2.420", "O -0.464 -2.073 1.673", "O 0.814 -0.507 -0.274", "Zr -0.448 -0.859 -2.022", "O -2.153 -0.042 -0.648", "O -1.972 -1.369 -3.209", "O 1.001 -1.630 -3.155", "O -0.116 1.144 -2.377", "P 0.553 2.416 -1.725", "O -0.488 2.917 -0.610", "O 1.828 1.967 -1.009", "O 0.706 3.518 -2.728", "O 1.878 1.603 1.573", "O -0.789 -2.705 -0.777", "O -0.906 1.135 1.279", "H -1.773 0.419 0.171", "H 3.243 -0.719 2.521", "H -1.035 -2.442 2.361", "H -2.787 -0.701 -0.328", "H -2.933 -1.419 -3.131", "H 1.965 -1.594 -3.087", "H -0.789 0.578 4.085", "H 1.887 1.863 0.595", "H 2.808 1.512 1.832", "H 1.412 0.226 -0.556", "H -0.714 -2.540 0.233", "H -1.611 -3.196 -0.932", "H -0.631 2.249 0.138", "H -1.418 1.559 1.983"], "saddle 2": ["O -1.452 -2.405 -1.565", "Zr -0.456 -2.155 0.165", "O 1.287 -1.341 -0.799", "O 0.328 -3.976 0.416", "O -1.078 0.119 0.030", "Zr 0.153 2.101 0.549", "O 1.219 3.755 0.862", "O 2.041 0.833 0.298", "O -1.667 2.915 0.760", "O 0.276 2.056 -1.546", "P -0.172 1.200 -2.769", "O 0.966 0.094 -2.980", "O -0.297 1.981 -4.035", "O -1.462 0.458 -2.332", "O -2.034 -2.260 1.436", "O 0.259 1.200 2.419", "O 0.609 -1.361 2.071", "H 2.012 -1.970 -0.928", "H 1.098 -0.496 -2.168", "H 0.312 -4.576 1.174", "H 1.610 4.384 0.240", "H 1.819 -0.072 -0.128", "H -2.533 2.491 0.683", "H -1.576 -1.632 -2.144", "H -2.095 -1.947 2.349", "H -0.450 1.384 3.052", "H -1.363 0.266 -1.087", "H 0.469 -0.372 2.254", "H -1.902 0.176 0.539", "H 2.508 0.638 1.124", "H 1.570 -1.487 2.059"], "intermediate 2": ["O -1.378 -2.390 -1.573", "Zr -0.375 -2.197 0.156", "O 1.337 -1.320 -0.798", "O 0.454 -3.999 0.370", "O -1.110 0.101 0.040", "Zr 0.137 2.167 0.450", "O 1.167 3.848 0.706", "O 2.028 0.912 0.211", "O -1.704 2.930 0.679", "O 0.180 2.020 -1.623", "P -0.252 1.128 -2.837", "O 0.932 0.057 -3.021", "O -0.345 1.909 -4.111", "O -1.518 0.368 -2.420", "O -1.944 -2.360 1.429", "O 0.247 1.263 2.320", "O 0.633 -1.297 2.037", "H 2.090 -1.917 -0.926", "H 1.086 -0.508 -2.201", "H 0.334 -4.660 1.065", "H 1.451 4.302 1.511", "H 1.823 -0.013 -0.181", "H -2.559 2.482 0.629", "H -1.510 -1.590 -2.119", "H -1.997 -2.092 2.356", "H -0.462 1.453 2.952", "H -1.419 0.210 -0.953", "H 0.472 -0.304 2.189", "H -1.910 0.144 0.590", "H 2.517 0.757 1.034", "H 1.597 -1.403 2.041"], "saddle 3": ["O -1.486 -3.535 0.599", "Zr -0.379 -2.401 -0.633", "O -1.755 -1.808 -1.975", "O 0.546 -3.885 -1.577", "O -0.968 -0.544 0.459", "Zr 0.724 1.702 1.312", "O -0.575 0.871 2.693", "O 2.006 0.123 1.774", "O 1.417 1.417 -0.667", "O -0.916 2.570 0.354", "P -1.726 2.394 -0.978", "O -0.579 2.402 -2.118", "O -2.652 3.539 -1.255", "O -2.382 1.013 -0.964", "O 1.293 -2.163 0.856", "O 1.641 3.247 2.135", "O 1.034 -0.926 -1.722", "H 2.093 -2.685 0.688", "H -2.105 -0.901 -1.969", "H 1.358 -4.066 -2.066", "H -1.381 1.365 2.902", "H 2.160 -0.024 2.720", "H 2.346 1.637 -0.832", "H -2.244 -3.267 1.137", "H 1.596 -1.248 1.212", "H 1.313 4.152 2.239", "H -1.599 0.079 -0.061", "H 0.273 2.037 -1.739", "H -1.028 -0.326 1.419", "H 0.778 -0.752 -2.640", "H 1.194 -0.017 -1.301"], "the products' complex": ["O -3.925 2.285 -0.233", "Zr -2.305 1.703 0.788", "O -1.110 2.678 -0.931", "O -0.150 1.320 1.401", "O -2.138 3.267 2.033", "Zr 1.463 -2.130 0.082", "O 2.238 -2.177 1.941", "O -0.518 -2.104 0.608", "O 1.554 -4.023 -0.578", "O 1.463 0.043 -0.159", "P 1.375 0.097 -1.753", "O 1.369 -1.459 -1.999", "O 2.559 0.795 -2.364", "O 0.024 0.703 -2.164", "O -3.139 0.388 2.047", "O -1.819 -0.098 -0.455", "O 3.791 -1.988 -0.420", "H -0.575 2.007 -1.471", "H -1.640 3.183 -1.567", "H 0.488 0.836 0.779", "H 3.131 -1.985 2.257", "H -1.034 -2.922 0.656", "H -1.396 -0.890 0.003", "H -3.999 2.851 -1.014", "H -3.277 -0.560 1.912", "H 1.502 -4.385 -1.472", "H 0.335 2.074 1.768", "H -1.184 0.115 -1.203", "H -1.424 3.501 2.642", "H 4.321 -1.438 0.181", "H 4.018 -1.688 -1.315"], "saddle 4": ["O -1.761 -2.242 -0.803", "Zr -0.603 -2.293 0.890", "O 1.054 -1.665 -0.566", "O 0.172 -4.119 0.870", "O -0.905 -0.148 1.133", "Zr 0.117 1.714 0.672", "O -0.731 2.943 1.965", "O 1.651 0.684 1.597", "O 1.500 2.893 -0.245", "O -1.173 1.784 -0.958", "P -0.870 0.970 -2.270", "O 0.490 0.309 -2.068", "O -0.995 1.853 -3.481", "O -1.999 -0.156 -2.375", "O -1.994 -2.655 2.290", "O 0.669 4.029 -2.681", "O 1.056 -1.696 2.344", "H 0.815 -0.880 -1.176", "H 1.905 -1.436 -0.162", "H 0.980 -4.623 0.719", "H -0.412 3.192 2.844", "H 2.576 0.934 1.465", "H 2.421 2.652 -0.419", "H -1.823 -3.020 -1.376", "H -2.651 -2.053 2.666", "H 0.960 3.659 -1.815", "H -1.889 -0.940 -1.742", "H 0.074 3.336 -3.043", "H -1.858 0.021 1.219", "H 1.398 -0.762 2.112", "H 1.827 -2.282 2.392"], "intermediate 3": ["O -1.864 -2.203 -0.773", "Zr -0.565 -2.389 0.811", "O 0.997 -1.775 -0.813", "O 0.224 -4.204 0.600", "O -0.839 -0.271 1.120", "Zr 0.207 1.608 0.609", "O -0.815 2.607 1.999", "O 1.738 0.620 1.594", "O 1.384 3.168 -0.005", "O -1.490 1.894 -0.812", "P -0.879 1.146 -2.028", "O 0.500 0.723 -1.410", "O -0.778 1.948 -3.288", "O -1.715 -0.158 -2.358", "O -1.827 -2.873 2.286", "O 1.097 3.969 -2.652", "O 1.210 -1.835 2.119", "H 0.864 -0.832 -1.123", "H 1.926 -1.843 -0.546", "H 1.017 -4.644 0.267", "H -1.682 3.033 2.002", "H 2.657 0.915 1.527", "H 1.521 3.956 0.541", "H -2.042 -2.963 -1.347", "H -2.506 -2.336 2.718", "H 1.232 3.712 -1.709", "H -1.749 -0.916 -1.676", "H 0.440 3.313 -2.972", "H -1.775 -0.089 1.301", "H 1.519 -0.874 1.957", "H 1.993 -2.404 2.061"], "saddle 5": ["O -1.666 -2.952 -1.730", "Zr -0.504 -2.289 -0.207", "O 1.081 -1.296 -1.545", "O 0.824 -3.819 -0.321", "O -1.239 -0.319 -0.433", "Zr 0.718 2.184 0.176", "O 1.760 3.856 0.370", "O 2.089 0.816 0.764", "O -0.640 2.072 1.660", "O -0.711 2.863 -1.290", "P -0.261 1.982 -2.504", "O 1.017 1.338 -1.849", "O -0.056 2.687 -3.797", "O -1.329 0.825 -2.679", "O -1.680 -2.909 1.306", "O -0.822 -0.094 3.281", "O 0.745 -1.381 1.508", "H 1.995 -1.617 -1.558", "H 1.104 -0.306 -1.677", "H 1.717 -3.882 -0.683", "H 1.368 4.742 0.389", "H 2.803 0.487 0.198", "H -0.769 0.745 2.752", "H -2.414 -2.457 -2.092", "H -1.583 -2.682 2.241", "H -1.518 2.481 1.612", "H -1.400 0.310 -1.780", "H -0.410 0.114 4.133", "H -1.707 0.115 0.294", "H 1.306 -0.607 1.224", "H 0.181 -1.007 2.237"], "intermediate 4": ["O -2.931 1.649 3.282", "Zr -1.516 0.402 2.564", "O -1.920 -1.590 2.186", "O -0.649 0.060 4.346", "O 0.009 1.103 1.532", "Zr 1.437 0.887 0.146", "O -0.166 1.643 -1.450", "O 2.907 0.144 1.289", "O 2.116 2.780 -0.036", "O 0.602 -0.977 -0.475", "P -0.624 -1.637 -1.170", "O -1.651 -0.540 -1.491", "O -0.209 -2.467 -2.362", "O -1.266 -2.645 -0.109", "O -2.718 0.624 0.590", "O 1.948 -1.396 -3.524", "O 2.678 0.479 -1.794", "H -3.383 2.326 2.759", "H -1.685 -2.225 2.879", "H 0.192 -0.366 4.560", "H 0.186 1.890 -2.318", "H 3.862 0.068 1.155", "H 1.919 3.493 -0.658", "H -1.527 -2.220 0.776", "H -0.805 0.886 -1.606", "H -3.659 0.399 0.635", "H -2.348 0.157 -0.226", "H 1.153 -1.845 -3.116", "H 2.621 -2.087 -3.607", "H 3.013 1.232 -2.303", "H 2.413 -0.229 -2.454"], "intermediate 5": ["O -1.383 -2.722 -3.026", "Zr -1.196 -2.151 -1.069", "O -2.846 -0.925 -0.799", "O -0.323 -0.231 -2.160", "O -0.399 -1.513 0.676", "Zr 0.803 -0.130 1.350", "O 2.289 -0.826 0.090", "O 2.268 1.635 1.861", "O 1.220 -0.814 3.196", "O 0.139 1.405 -0.168", "P -1.066 1.961 0.658", "O -0.876 1.172 1.982", "O -2.420 1.529 -0.044", "O -1.089 3.454 0.803", "O 1.373 4.146 1.701", "O 1.054 -2.665 -1.350", "O -1.874 -3.921 -0.371", "H -0.910 -2.468 -3.829", "H -3.538 -0.882 -1.475", "H -0.931 0.151 -2.811", "H 3.067 -0.332 -0.201", "H 1.968 2.589 1.799", "H 1.506 -0.339 3.988", "H 1.829 4.649 1.009", "H -2.540 0.548 -0.307", "H 0.455 3.990 1.351", "H -0.149 0.487 -1.486", "H 1.382 -2.726 -2.260", "H 1.632 -1.988 -0.875", "H 2.769 1.558 2.686", "H -2.213 -4.641 -0.921"], "saddle 6": ["O -3.493 2.012 -1.236", "Zr -1.951 1.437 -0.045", "O -0.685 1.828 -1.968", "O -2.422 -0.602 -1.045", "O -0.237 0.376 0.545", "Zr 1.081 -0.877 -0.325", "O 2.601 -2.343 -1.429", "O -0.314 -2.162 -1.103", "O 1.493 0.382 -1.884", "O 1.364 -2.167 1.402", "P 2.626 -1.425 2.001", "O 2.809 -0.366 0.829", "O 2.226 -0.680 3.288", "O 3.821 -2.321 2.180", "O -1.347 3.264 0.578", "O 0.290 0.803 2.884", "O -2.994 0.978 1.617", "H 3.476 -2.426 -1.015", "H 0.184 1.327 -2.051", "H -2.886 -0.601 -1.895", "H -1.139 1.751 -2.820", "H -0.424 -3.111 -0.954", "H 2.215 0.439 -2.524", "H -3.890 1.581 -2.004", "H -0.798 3.871 0.062", "H 2.286 -3.253 -1.554", "H 0.024 0.627 1.771", "H 0.569 1.728 2.977", "H -1.685 -1.285 -1.110", "H 1.151 0.177 3.099", "H -3.952 1.037 1.731"], "saddle 7": ["O -1.607 -2.300 -1.283", "Zr -0.105 -1.906 0.520", "O 1.014 -1.162 -1.195", "O 0.859 -3.676 0.168", "O -0.738 0.115 0.533", "Zr 0.001 2.045 0.779", "O 1.276 3.591 0.946", "O -1.605 2.869 1.629", "O 0.895 1.108 2.625", "O -0.537 2.281 -1.277", "P -1.189 1.334 -2.330", "O -0.039 0.422 -2.935", "O -1.909 2.027 -3.431", "O -2.111 0.371 -1.483", "O -1.630 -2.732 1.572", "O 2.014 1.040 -0.189", "O 1.086 -1.379 2.127", "H 1.585 -1.803 -1.641", "H 0.386 -0.225 -2.256", "H 1.623 -3.838 -0.401", "H 2.219 3.785 0.867", "H -1.751 3.756 1.989", "H 1.749 0.174 -0.627", "H -2.405 -2.799 -1.051", "H -2.477 -3.099 1.289", "H 2.412 1.583 -0.884", "H -1.579 0.226 -0.493", "H 1.709 1.491 2.986", "H -1.925 -1.426 -1.613", "H 1.733 -1.966 2.541", "H 1.046 0.096 2.517"]}, "run_times": ["search by a learned potential (OrbMol-v2) plus a model of solvation (31 atoms): 791 s on 32 vCPUs (AMD EPYC).", "convergence of saddles, with the descents to their ends, by B3LYP-D4 in C-PCM water, in PySCF, 19 runs (31 atoms): 963 to 5,098 s each on 16 vCPUs (AMD EPYC, Intel Xeon).", "relaxation of the lowest candidates by B3LYP-D4 in C-PCM water, in PySCF, 15 runs (31 atoms): 66 to 1,935 s each on 16 vCPUs (AMD EPYC, Intel Xeon).", "search by a learned potential (OrbMol-v2) plus a model of solvation, 6 runs (14 to 31 atoms): 165 to 3,297 s each on 16 vCPUs (AMD EPYC, Intel Xeon).", "vibrations by B3LYP-D4 in C-PCM water, in PySCF, 17 runs (31 atoms): 1,203 to 2,241 s each on 32 vCPUs (AMD EPYC, Intel Xeon).", "def2-TZVPD single points in PySCF, in four functionals in SMD water, and in ωB97M-V also in C-PCM and a vacuum, 30 runs (31 atoms): 1,188 to 2,021 s each on 8 vCPUs (AMD EPYC, Intel Xeon).", "relaxation of the lowest candidates by B3LYP-D4 in C-PCM water, in PySCF, 2 runs (14 to 15 atoms): 233 to 240 s each on 8 vCPUs (AMD EPYC).", "vibrations by B3LYP-D4 in C-PCM water, in PySCF, 3 runs (14 to 16 atoms): 203 to 340 s each on 16 vCPUs (AMD EPYC).", "relaxation of the lowest candidates by B3LYP-D4 in C-PCM water, in PySCF, 3 runs (8 to 16 atoms): 66 to 199 s each on 4 vCPUs (AMD EPYC).", "search by a learned potential (OrbMol-v2) plus a model of solvation, 2 runs (8 to 9 atoms): 161 to 228 s each on 4 vCPUs (AMD EPYC).", "vibrations by B3LYP-D4 in C-PCM water, in PySCF, 2 runs (8 to 9 atoms): 79 to 128 s each on 4 vCPUs (AMD EPYC).", "def2-TZVPD single points in PySCF, in four functionals in SMD water, and in ωB97M-V also in C-PCM and a vacuum, 5 runs (8 to 16 atoms): 120 to 511 s each on 4 vCPUs (AMD EPYC, Intel Xeon)."]}